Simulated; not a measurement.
{"formula": "TiCr2", "space_group": "P6_3/mmc", "property": "the elastic constants, and the bulk, shear and Young's moduli", "method": {"name": "small strains, starting from the crystal as relaxed in optB88-vdW", "program": "VASP 6.6.1", "run_in": "optB88-vdW", "as_run": ["VASP strained the relaxed crystal, in optB88-vdW."], "in_general": "The cell is strained slightly along each independent direction, its atoms are relaxed, and the elastic constants are read from the stresses, in the ground state's own method and magnetic order. The moduli are Hill's means for a dense polycrystal at 0 K. They say how a perfect crystal gives at first, and nothing of when it yields or breaks. Our DFT code, VASP or ABINIT gives the forces and stresses, and our own scripts fit the constants to them. Outside our DFT code they also relax the atoms, and they correct VASP's stress for its cutoff."}, "notes": ["VASP strained the relaxed crystal, in optB88-vdW."], "values": {"bulk_modulus_in_GPa": 202, "shear_modulus_in_GPa": 65, "Young's_modulus_in_GPa": 176}, "structure": {"cell": {"a": 4.866, "c": 7.793}, "sites": [["Ti", "4f", "1/3", "2/3", 0.0604], ["Cr", "2a", 0, 0, 0], ["Cr", "6h", 0.83, 0.66, 0.25]], "relaxed_in": "optB88-vdW", "starting_structure": "a measured one from the Crystallography Open Database"}, "notes_on_the_results": {"notes": ["Elastic constants in GPa (atoms relaxed under strains of about 2%, x along a and y in the plane of a and b): C₁₁ = 310, C₁₂ = 147, C₁₃ = 153, C₃₃ = 290, C₄₄ = 49.5.", "A polycrystal, by Hill's mean: bulk modulus 202 GPa, shear modulus 65.0 GPa, Young's modulus 176 GPa, Poisson's ratio 0.35."]}, "run_times": {"this_calculation": ["The learned potential PET-OMat, finite-difference Hessian to precondition DFT's relaxation, 4 runs (12 atoms): 10 to 12 s each on 4 vCPUs (AMD EPYC), summing to 43 s.", "VASP, optB88-vdW relaxation in a fixed cell for the elastic constants, 4 runs (12 atoms, 1,152 k-points, 2 steps): 10 to 32 min each on 16 vCPUs, summing to 87 min.", "Together these used 23 vCPU-hours."]}}